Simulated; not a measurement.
{"formula": "C18H8F16I2N4", "space_group": "P-1", "property": "band gap", "method": {"name": "HSE06, without phonons or spin–orbit coupling, but for the values that name the coupling", "program": "dft", "known_error": ""}, "notes": ["The change that spin–orbit coupling makes to the gap is from HSE06 made self-consistent with it.", "Coordinates of k are in the reciprocal axes of the conventional cell."], "values": {"band_gap_eV": 3.24, "gap_type": "direct", "valence_top_at": "zone-boundary point k = (0, 0, 0.5)", "conduction_bottom_at": "zone-boundary point k = (0, 0, 0.5)", "least_direct_gap_eV": 3.24, "band_gap_with_spin_orbit_eV": 3.14, "least_direct_gap_with_spin_orbit_eV": 3.14}, "structure": {"cell": {"a": 5.023, "b": 8.413, "c": 13.517, "alpha": 81.77, "beta": 86.5, "gamma": 87.98}, "sites": [["C", "2i", -0.003, 0.3625, 0.3266], ["C", "2i", 0.1056, 0.8051, 0.5273], ["C", "2i", 0.0942, 0.2565, 0.5213], ["C", "2i", 0.1984, 0.4335, 0.3688], ["C", "2i", 0.2479, 0.3786, 0.4686], ["C", "2i", 0.3409, 0.9124, 0.1885], ["C", "2i", 0.3878, 0.6852, 0.0741], ["C", "2i", 0.4278, 0.4471, 0.9672], ["C", "2i", 0.471, 0.2098, 0.8591], ["H", "2i", 0.0463, 0.6013, 0.7511], ["H", "2i", 0.1304, 0.2129, 0.5987], ["H", "2i", 0.2329, 0.8985, 0.4883], ["H", "2i", 0.3157, 0.5276, 0.3261], ["N", "2i", 0.1526, 0.7541, 0.6229], ["N", "2i", 0.4453, 0.4382, 0.5226], ["I", "2i", 0.4409, 0.9358, 0.7273], ["F", "2i", 0.1578, 0.8286, 0.2507], ["F", "2i", 0.1826, 0.6115, 0.1296], ["F", "2i", 0.2113, 1.0049, 0.1164], ["F", "2i", 0.2242, 0.3738, 0.023], ["F", "2i", 0.2768, 0.1295, 0.9157], ["F", "2i", 0.2918, 0.7829, 0.9963], ["F", "2i", 0.3612, 0.3081, 0.7834], ["F", "2i", 0.3314, 0.545, 0.8891]], "relaxed_in": "r²SCAN+rVV10", "starting_structure": "a measured one from the Crystallography Open Database"}, "ground_state": {"method": "r²SCAN+rVV10", "program": "dft", "energy_above_hull_meV_per_atom": 315, "band_gap_eV": 2.0, "band_gap_with_spin_orbit_eV": 2.0, "magnetic_order": "none"}, "notes_on_the_results": {"notes": ["The remaining notes are on the crystal's structure and ground state.", "Its volume ends 6% smaller than in the measured structure from which it began. The calculation leaves out thermal and zero-point expansion."]}, "run_times": {"this_property": ["HSE06 single point with band energies (48 atoms, 20 k-points, bands at 6 k-points): 76 s on 32 vCPUs (Intel Xeon).", "HSE06 single point with band energies (48 atoms, 8 k-points, bands at 2 k-points): 16 s on 16 vCPUs (AMD EPYC).", "HSE06+SOC single point with band energies (48 atoms, 8 k-points, bands at 2 k-points): 4.7 min on 32 vCPUs (Intel Xeon).", "Together these used 3.2 vCPU-hours."]}}